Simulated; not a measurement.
{"formula": "Ga3AlP4", "space_group": "P-43m", "property": "barrier to an ion's migration", "of": {"ion": "Al", "charge": 3, "mechanism": "interstitial", "path": "the easiest"}, "method": {"name": "r²SCAN in a supercell, on paths from nudged elastic bands in the learned potential PET-MAD", "program": "The DFT code, with UPET 0.3.1 and ASE 3.30 for the paths", "known_error": "For insulators' own interstitials we have compared only four barriers with measurements, and plain r²SCAN was 0.2 to 0.4 eV too low for F in three fluorites, and 0.06 for Ag in AgBr; the highest of those barriers is about 1.0 eV."}, "notes": ["The barrier is the least energy, above the lowest form of one isolated interstitial, at which the hops that were found join into an endless path. The energy to make the interstitial, its binding to other defects, and zero-point motion are left out.", "The supercell has 64 atoms and repeats every 10.9 Å, with the crystal's lattice held. The interstitial is made by adding Al³⁺, against a uniform background charge, so no polaron goes with it. A real interstitial may take a lower charge than that.", "The potential's own values, the hops' lengths and the size corrections come from structures that the learned potential PET-MAD relaxed and DFT didn't. The potential was trained on r²SCAN, and has no notion of charge.", "Each energy has its own size correction, for the strain between the defect and its periodic copies, which the potential finds in a cell of 256 atoms.", "DFT starts each form from the potential's structure, and can relax it into another, so two forms with one energy in DFT may have become the same.", "The search follows a limited number of forms and hops, and can miss a lower path.", "Fixed settings of the search for hops, unless a run says otherwise: BFGS relaxes the defect's forms to 0.015 eV/Å or for 150 steps, whichever comes first. A band starts with 5 to 9 images between its ends, and has springs of 1 eV/Å² and the improved tangent. FIRE moves it to 0.3 eV/Å or for 25 steps, and then, with its top image climbing and looser limits for the others, to 0.04 eV/Å or for 80 steps. A band that passes a resting place is split there. A top image that hasn't settled is then moved on its own, by BFGS. A hop is given up if its ends relax to other places, if over 0.12 eV/Å is left on its top image, or if an atom jumps over 2.2 Å between images. In a larger cell BFGS relaxes each form and saddle to 0.01 eV/Å or for 110 steps, with a saddle kept from moving along its band. Any band still running 120 minutes into the search is stopped, and so is any relaxation at 180 minutes.", "Fixed settings of DFT's correction of a hop: it takes up to 10 quasi-Newton steps, which start from the potential's force constants and move no atom over 0.2 Å. They end once the next is predicted to change the energy by under 0.02 eV, or 0.06 after the last that is allowed, and that change is added. A saddle whose first forces reach 0.15 eV/Å (rms) is also tested by a step off it, if any step is left.", "The remaining notes are on the crystal's structure and ground state.", "The gap in r²SCAN is typically 20 to 30% too narrow, by our tests."], "structure": {"cell": {"a": 5.46}, "sites": [["Ga", "3c", 0, 0.5, 0.5], ["Al", "1a", 0, 0, 0], ["P", "4e", 0.25, 0.25, 0.25]], "relaxed_in": "r²SCAN", "starting_structure": "an ordered model of a disordered alloy, made by putting other elements into a structure from the Materials Project or the Crystallography Open Database and relaxing it with the learned potential PET-OMat"}, "values": {"barrier_eV": 1.24, "path_crosses_the_crystal": "in all three directions", "hops_calculated_in_DFT": [{"between": "form A and form C", "length_Å": 2.42, "direction": "along ⟨111⟩", "saddle_above_the_lowest_form_eV": 1.24}], "energy_above_the_lowest_form_eV": {"form A": 0.0, "form B": 0.0}, "neighbours_of_the_moving_ion": {"at_the_limiting_saddle": "3 P at 2.31 to 2.35 Å and 2 Ga at 2.57 Å", "nearest_other_atom_there": "Al at 2.60 Å", "nearest_P_there_had_they_not_moved": "2.29 to 2.34 Å"}, "size_correction_in_the_barrier_eV": 0.03, "by_the_learned_potential_alone": {"barrier_eV": 1.2, "energies_along_the_limiting_hop_without_size_correction_eV": [0.0, 0.29, 0.89, 1.17, 1.02, 0.73, 0.63], "limiting_hop_bows_by_Å": 0.0}}, "ground_state": {"method": "r²SCAN", "program": "dft", "energy_above_hull_meV_per_atom": 3, "magnetic_order": "none"}, "notes_on_the_results": {"notes": ["As the potential relaxes it, without DFT, the interstitial can rest in several forms. Form A is at (0.00, 0.00, 0.50), with 4 P at 2.38 Å and 4 Ga at 2.88 Å. Form B, which is 0.09 eV higher, is at (0.50, 0.50, 0.50), with 4 P at 2.36 Å and 6 Ga at 2.90 Å. Form C, which is 0.71 eV higher, is at (0.26, 0.26, 0.74), with 3 Ga at 2.57 Å and 6 P at 2.63 to 2.82 Å.", "For the other form, DFT's energy is that of a structure which the potential relaxed and DFT didn't, since DFT's forces on it were already small.", "On the potential's interstitial and saddle, r²SCAN found forces of 0.15 eV/Å (rms). Relaxing them in r²SCAN moved atoms by up to 0.20 Å. That took 1 step for the interstitial and 1 step for the saddle.", "In the supercell the potential has 1.17 eV for the saddle that limits its own easiest path, and on the same structures, with no atom moved, a second potential, PET-OMat, has 1.16 eV."]}, "run_times": {"this_property": ["The learned potential PET-MAD, relaxations and nudged elastic bands for an interstitial's hops (65 atoms, at least 2 paths, minima and saddles relaxed again with 257 atoms): 90 s on 16 vCPUs (Intel Xeon).", "The learned potential PET-MAD, finite-difference Hessian to precondition DFT's steps, 3 runs (65 atoms): 38 to 41 s each on 4 vCPUs (Intel Xeon), summing to 2.0 min.", "r²SCAN single point, 6 runs (65 atoms, 1 k-point, charged cell): 23 to 25 s each on 4 vCPUs (AMD EPYC), summing to 2.4 min.", "Together these used 41 vCPU-minutes."]}}